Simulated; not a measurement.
{"formula": "LiYSe2", "space_group": "R-3m", "property": "elastic stiffness", "method": {"name": "r²SCAN, from the stresses under strains of about 1% with the atoms relaxed, at 0 K", "program": "dft", "known_error": "In our tests of r²SCAN on semiconductors and insulators without moments, the bulk modulus was typically 6% from the measured one (167 crystals), and the shear modulus 4%, mostly too high (57)."}, "notes": ["The constants are the independent ones, in Voigt's notation, with x along a and y in the plane of a and b.", "The first three moduli are a polycrystal's, as Hill's means of Reuss's and Voigt's bounds, and they give the sound speeds and the Debye temperature. The hydrostatic bulk modulus is a single crystal's, in the limit of zero pressure. The minimum conductivity is Cahill's estimate of what vibrations alone would carry in the same solid fully disordered, at high temperature, and isn't the crystal's.", "An elastically stable crystal can still have unstable vibrations.", "The remaining notes are on the crystal's structure and ground state.", "The gap in r²SCAN is typically 20 to 30% too narrow, by our tests."], "caution": "The crystal's structure or ground state is in some doubt; see the notes after the results.", "structure": {"cell": {"a": 4.063, "c": 19.479}, "sites": [["Li", "3a", 0, 0, 0], ["Y", "3b", 0, 0, 0.5], ["Se", "6c", 0, 0, 0.2506]], "relaxed_in": "r²SCAN", "starting_structure": "a calculated one from the Materials Project"}, "values": {"bulk_modulus_GPa": 44.1, "shear_modulus_GPa": 26.8, "young_modulus_GPa": 66.9, "poisson_ratio": 0.25, "elastically_stable": true, "elastic_constants_GPa": {"C11": 100, "C12": 27.2, "C13": 20.1, "C33": 69.0, "C44": 18.9, "C14": -3.5}, "density_g_per_cm3": 4.54, "hydrostatic_bulk_modulus_GPa": 43.2, "bulk_modulus_bounds_GPa": [43.2, 44.9], "shear_modulus_bounds_GPa": [25.3, 28.3], "universal_anisotropy_index": 0.64, "bulk_over_shear_modulus": 1.64, "young_moduli_along_x_y_z_GPa": [88.6, 88.6, 62.7], "linear_compressibilities_along_x_y_z_per_TPa": [6.12, 6.12, 10.9], "longitudinal_sound_speed_km_per_s": 4.19, "transverse_sound_speed_km_per_s": 2.43, "mean_sound_speed_km_per_s": 2.7, "debye_temperature_K": 282, "minimum_lattice_thermal_conductivity_W_per_m_K": 0.62}, "ground_state": {"method": "r²SCAN", "program": "dft", "energy_above_hull_meV_per_atom": 0, "magnetic_order": "none"}, "notes_on_the_results": {"notes": ["The remaining notes are on the crystal's structure and ground state.", "Learned potentials relaxed some other structures of this formula and put them higher, and DFT didn't calculate them, so one may still be lower."]}, "run_times": {"this_property": ["r²SCAN relaxation in a fixed cell for the elastic constants, 5 runs (4 atoms, 196 k-points): from 7 s (1 step) to 12 s (3 steps) on 4 vCPUs (AMD EPYC), summing to 55 s."]}}